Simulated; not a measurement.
{"formula": "CsLiIn2Br8", "space_group": "R32", "property": "spin–orbit splittings at the band edges", "method": {"name": "r²SCAN with spin–orbit coupling", "program": "dft", "known_error": "In our tests on 11 semiconductors with no atom heavier than tellurium, r²SCAN's split-off energies were typically 5% under the measured ones (in Carrier and Wei, arXiv:cond-mat/0403409), while its gaps are usually too narrow, and its spin splittings have had only one test against measurement (Sakano et al., arXiv:1205.3005)."}, "notes": ["The bands, and so the gap, were made self-consistent with spin–orbit coupling, with no atom moved.", "Coordinates of k are in the reciprocal axes of the conventional cell.", "The remaining notes are on the crystal's structure and ground state.", "The gap of a halide in r²SCAN+rVV10 is typically 25 to 35% too narrow, by our tests."], "structure": {"cell": {"a": 6.764, "c": 30.586}, "sites": [["Cs", "3a", 0, 0, 0], ["Li", "3b", 0, 0, 0.5], ["In", "6c", 0, 0, 0.2505], ["Br", "6c", 0, 0, 0.3329], ["Br", "18f", -0.0012, 0.3569, 0.2271]], "relaxed_in": "r²SCAN+rVV10", "starting_structure": "a calculated one from the Alexandria database"}, "values": {"r²SCAN_gap_without_the_coupling_eV": 3.28, "r²SCAN_gap_with_the_coupling_eV": 3.15, "valence_top_at": "near k = (0, 0, 1)", "conduction_bottom_at": "Γ", "valence_spin_splitting_meV": 45, "valence_spin_splitting_coefficient_α_eV_Å": 0.24, "conduction_spin_splitting_meV": 0, "conduction_spin_splitting_coefficient_α_eV_Å": "under 0.05"}, "ground_state": {"method": "r²SCAN+rVV10", "program": "dft", "energy_above_hull_meV_per_atom": 62, "magnetic_order": "none"}, "notes_on_the_results": {"notes": ["Without the coupling, neither edge is a threefold level that lies clear of the other bands, so no split-off energy is given.", "Spins at the valence edge: the band's two branches lie 45 meV apart. The edge lies 0.103 Å⁻¹ from the zone-boundary point k = (0, 0, 1.5), where time reversal makes them meet, and 16 meV higher than the band there. Near that point they part by 2αk, with a linear coefficient α of 0.24 eV Å along [0 0 1] and next to nothing across it. The spins keep mostly to one axis, along [0 0 1]. Their component along it makes up 100% of their squared length, with each direction of k weighted by its splitting squared. Rashba's pattern makes up 0% of the spins' squared length, with the same weights.", "Spins at the conduction edge: the band's two branches lie within 1 meV of each other. Near Γ they have no splitting that is linear in k, or one with a coefficient under 0.05 eV Å. The fit gives about 0.023, which is too small to be resolved here."]}, "run_times": {"this_property": ["r²SCAN single point, 2 runs (12 atoms): 15 s (25 k-points) and 16 s (108 k-points) on 4 vCPUs (Intel Xeon).", "r²SCAN single point with band energies, 3 runs (12 atoms, 25 k-points): from 10 s (bands at 7 k-points) to 21 s (bands at 40 k-points) on 4 vCPUs (Intel Xeon), summing to 43 s.", "r²SCAN+SOC single point with band energies (12 atoms, 25 k-points, with a search for the band edges over many further k-points): 16 s on 16 vCPUs (AMD EPYC).", "Together these used 9.2 vCPU-minutes."]}}